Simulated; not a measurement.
{"formula": "Ca5Ag4", "space_group": "P2_1/c", "property": "Bader charges", "method": {"name": "r²SCAN, with Bader's analysis of the density", "program": "our DFT code", "known_error": "In our tests on over 100 crystals, our DFT code's and VASP's mean charges of an element differed by 0.01 e in the median, and by about 0.3 e at most, in perchlorates, where our DFT code's match a calculation with all the electrons."}, "notes": ["Sites are numbered by element in the order of the structure's list, and are given only where an element's atoms differ by 0.05 e or more.", "A Bader charge is not an oxidation state: in a salt it's usually smaller, and in an alloy it also counts how the atoms share the space.", "Our own script averages the atoms' charges, and gives any maximum of the density on a bond between two like atoms of a non-metal or metalloid to those atoms.", "Electrons between the atoms, as in an electride, count as an atom's unless the density has a maximum there."], "structure": {"cell": {"a": 8.202, "b": 8.195, "c": 7.908, "beta": 108.66}, "sites": [["Ca", "2a", 0, 0, 0], ["Ca", "4e", 0.258, 0.1735, 0.7506], ["Ca", "4e", 0.3066, 0.6761, 0.9279], ["Ag", "4e", 0.01, 0.6246, 0.1246], ["Ag", "4e", 0.4203, 0.0311, 0.1339]], "relaxed_in": "r²SCAN", "starting_structure": "a calculated one from the Open Quantum Materials Database"}, "values": {"mean_charges_e": {"Ca": 1.32, "Ag": -1.66}, "charges_of_unlike_sites_e": {"Ca1": 1.27, "Ca2": 1.32, "Ca3": 1.36, "Ag1": -1.6, "Ag2": -1.71}, "mean_basin_volumes_Å3": {"Ca": 16.6, "Ag": 42.2}}, "ground_state": {"method": "r²SCAN", "program": "our DFT code", "energy_above_hull_meV_per_atom": 12, "magnetic_order": "none"}, "run_times": {"this_property": ["Our DFT code, r²SCAN single point with Bader charges (18 atoms, 180 k-points): 30 s on 16 vCPUs (AMD EPYC)."]}}